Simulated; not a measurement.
{"series": "Gases through monolayer 1H-MoS₂ with a hole of one ring (three Mo and three S columns)", "what_changes": "the gas", "about": "These values are gathered from the members' own records, and the series may have further members that aren't given here. A pair of members is compared in the methods that have both. The methods disagree on it if two put it in opposite orders, each by more than any stated margin, and it's otherwise too close to tell if one is within that margin. Signs are counted likewise. A percentage is null where the mean size is within the margin. Agreement between methods doesn't show that they're right.", "quantities": [{"quantity": "the lowest unbonded minimum that was found at the opening before any hump of the way through, from above, over the free gas and the empty sheet (negative where it binds), in eV", "methods_and_checks": ["Plane-wave PAW DFT in VASP 6.6.1, on a neutral, free-standing sheet. r²SCAN+rVV10 (in TaS₂ and NbS₂, rev-vdW-DF2) relaxed the minima and paths, which the learned potential PET-MAD-S 1.6 proposed, and the other functionals are single points at its structures. Energies are static, with no zero-point terms. This kind missed four of its five marks against measurements, in r²SCAN+rVV10, one of them only for want of two rates. The barriers out of bilayer silica's cage for Ar, Kr and Xe are 1% under, 11% over and 22% over those that we infer from release temperatures on Ru (Zhong et al., Adv. Funct. Mater. 29, 1806583), so their rise from Ar to Xe is 57% too steep. Ten wells on graphene are 19% deeper in all than values scaled from graphite's, and neon's twice as deep. Three wells' heights are within 4%. Of twelve measured limits on rates through perfect sheets, ten are met, and for two we have no rate. We found no measured barrier for a known vacancy, boundary or hole, so those are unchecked. The search can miss a lower path or minimum. Eight random cases were searched again, harder and from another seed: seven gave the same within 2 meV, and one a top 16% higher. In cells 1.8 times as large, three cases on graphene and h-BN had tops and wells within 7%. The other functionals are at the main one's lattice constant, so part of their spread is strain. In graphene and h-BN, RPBE gains about 0.8 eV for each Å by which the sheet's bonds lengthen in all, which can be most of a low barrier, and rev-vdW-DF2 a third of that. On the chalcogenides that turns the relaxations' noise into up to 0.01 eV, or all of helium's well. "], "members": [{"member": "H₂"}, {"member": "CH₄", "r²SCAN+rVV10": -0.41, "HSE06+D3(BJ)": -0.5, "rev-vdW-DF2": -0.34, "RPBE+D3(0)": -0.33}, {"member": "NH₃"}, {"member": "H₂O"}, {"member": "HF"}, {"member": "CO"}, {"member": "N₂"}, {"member": "NO"}, {"member": "O₂"}, {"member": "H₂S"}, {"member": "HCl"}, {"member": "Ar", "r²SCAN+rVV10": -0.287, "HSE06+D3(BJ)": -0.33, "rev-vdW-DF2": -0.212, "RPBE+D3(0)": -0.206}, {"member": "CO₂"}, {"member": "Cl₂"}, {"member": "Xe", "r²SCAN+rVV10": -0.63, "HSE06+D3(BJ)": -0.74, "rev-vdW-DF2": -0.57, "RPBE+D3(0)": -0.59}], "agreement": {"margin": 0.02, "all methods": {"on_each_member's_sign": {"agree": 3, "disagree": 0}, "on_each_pair's_order": {"agree": 3, "disagree": 0}}, "HSE06+D3(BJ) against r²SCAN+rVV10": {"on_each_member's_sign": {"agree": 3, "disagree": 0}, "on_each_pair's_order": {"agree": 3, "disagree": 0}, "mean_difference": -0.081, "mean_absolute_difference_as_percent_of_the_mean_size": 18.3, "mean_absolute_difference_in_changes_between_members_as_percent_of_their_mean_size": 19.5}, "rev-vdW-DF2 against r²SCAN+rVV10": {"on_each_member's_sign": {"agree": 3, "disagree": 0}, "on_each_pair's_order": {"agree": 3, "disagree": 0}, "mean_difference": 0.0683, "mean_absolute_difference_as_percent_of_the_mean_size": 15.4, "mean_absolute_difference_in_changes_between_members_as_percent_of_their_mean_size": 4.4}, "RPBE+D3(0) against r²SCAN+rVV10": {"on_each_member's_sign": {"agree": 3, "disagree": 0}, "on_each_pair's_order": {"agree": 3, "disagree": 0}, "mean_difference": 0.067, "mean_absolute_difference_as_percent_of_the_mean_size": 15.1, "mean_absolute_difference_in_changes_between_members_as_percent_of_their_mean_size": 12.0}}}]}